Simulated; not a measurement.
{"formula": "HfTaNb2C4", "space_group": "P2/m", "property": "relaxed structure and formation energy", "method": {"name": "r²SCAN", "program": "dft", "known_error": "On alloys and other crystals with few anions or none in our tests, it missed measured formation enthalpies by 0.05 eV per atom and volumes by 1.5% on average. Its competing phases and elements may have used any of our builds. Put on one zero, their energies agreed within 0.13 meV per atom in nine of ten, but about one magnetic run in fifty ended in another state."}, "notes": ["A learned potential took the relaxation's first steps, and DFT finished it. No distortion of lower symmetry was looked for, except any that an order of spins or orbitals brings, so the crystal may be unstable against one.", "The values with spin–orbit coupling rest on a further run, with no atom moved. All the others leave it out.", "The hull is built from a list of measured and predicted phases of these elements, in the same method. Most of those were relaxed by a learned potential and then loosely by DFT, which in a few left the potential's cell as it was.", "In our tests the cohesive energies of 22 transition metals missed by 0.4 eV per atom on average, and a compound carries its elements' errors in proportion.", "The states at the Fermi level are averaged over about 0.1 eV.", "A label such as Nb1 counts that element's sites, in the structure's order.", "Our list of phases has no other structure of this formula, so none was compared."], "values": {"formation_energy_eV_per_atom": -0.777, "energy_above_hull_meV_per_atom": 10, "cohesive_energy_eV_per_atom": 7.98, "band_gap_eV": 0.0, "states_at_fermi_level_per_eV_per_atom": 0.33, "unenhanced_sommerfeld_coefficient_mJ_per_K2_per_mol_of_atoms": 0.77, "density_g_per_cm3": 10.73, "volume_Å3_per_atom": 11.48, "magnetic_order": "none", "formation_energy_with_spin_orbit_eV_per_atom": -0.775, "band_gap_with_spin_orbit_eV": 0.0, "states_at_fermi_level_with_spin_orbit_per_eV_per_atom": 0.33, "dimensions_of_bonding": 3, "is_polar": false, "nearest_neighbours_Å": {"Nb–C": 2.24, "Ta–C": 2.24, "Hf–C": 2.27}, "neighbours": {"Hf": "6 C at 2.27 Å, 2 Hf at 3.19 Å, 4 Ta at 3.19 Å and 6 Nb (4 at 3.19 and 2 at 3.20 Å) [HfC₆ octahedron]", "Ta": "6 C at 2.24 Å, 2 Ta at 3.19 Å, 4 Hf at 3.19 Å and 6 Nb (4 at 3.19 and 2 at 3.20 Å) [TaC₆ octahedron]", "Nb1": "6 C at 2.27 Å, 6 Nb at 3.19 Å, 4 Hf at 3.19 Å and 2 Ta at 3.20 Å [NbC₆ octahedron]", "Nb2": "6 C at 2.24 Å, 6 Nb at 3.19 Å, 4 Ta at 3.19 Å and 2 Hf at 3.20 Å [NbC₆ octahedron]", "C1": "3 Nb (1 at 2.24 and 2 at 2.27 Å), 2 Ta at 2.24 Å and 1 Hf at 2.27 Å", "C2": "3 Nb (2 at 2.24 and 1 at 2.27 Å), 1 Ta at 2.24 Å and 2 Hf at 2.27 Å"}, "lowest_mixture_of_other_formulas": [{"formula": "HfTaC2", "space_group": "R-3m", "share_of_atoms": 0.5, "formation_energy_eV_per_atom": -0.931, "structure_is_from": "the Materials Project"}, {"formula": "Nb6C5", "space_group": "P3_112", "share_of_atoms": 0.458, "formation_energy_eV_per_atom": -0.702, "structure_is_by_analogy": true}, {"formula": "C", "share_of_atoms": 0.042}], "energy_above_that_mixture_meV_per_atom": 10}, "structure": {"cell": {"a": 5.524, "b": 3.188, "c": 5.529, "beta": 109.35}, "sites": [["Hf", "1a", 0, 0, 0], ["Ta", "1e", 0.5, 0.5, 0], ["Nb", "1f", 0, 0.5, 0.5], ["Nb", "1g", 0.5, 0, 0.5], ["C", "2m", 0.2549, 0, 0.7512], ["C", "2n", 0.2554, 0.5, 0.2523]], "relaxed_in": "r²SCAN", "before_relaxation": {"source": "a calculated one from the Alexandria database", "space_group": "P2/m", "cell": {"a": 5.551, "b": 3.202, "c": 5.557, "beta": 109.64}, "sites": [["Hf", "1a", 0, 0, 0], ["Ta", "1e", 0.5, 0.5, 0], ["Nb", "1f", 0, 0.5, 0.5], ["Nb", "1g", 0.5, 0, 0.5], ["C", "2m", 0.2549, 0, 0.7521], ["C", "2n", 0.2548, 0.5, 0.2511]]}}, "notes_on_the_results": {"notes": ["Through its 6 C, Hf shares edges with 2 Hf, 4 Ta and 6 Nb, and corners with 6 Nb. Through its 6 C, Ta shares edges with 4 Hf, 2 Ta and 6 Nb, and corners with 6 Nb. Through its 6 C, Nb1 shares edges with 4 Hf, 2 Ta and 6 Nb, and corners with 6 Ta. Through its 6 C, Nb2 shares edges with 2 Hf, 4 Ta and 6 Nb, and corners with 6 Hf.", "The formation energy is relative to hcp Hf, bcc Ta, bcc Nb and graphite.", "No lower state came from starting with parallel or opposed spins."]}, "run_times": {"relaxation_and_ground_state": ["The learned potential PET-MAD, first guess at the structure, which DFT may not use (8 atoms): 10 s on 4 vCPUs (AMD EPYC).", "r²SCAN single point, 9 runs (8 atoms): from 13 s (96 k-points, spin-polarised) to 39 s (336 k-points, spin-polarised, light settings) on 4 vCPUs (Intel Xeon), summing to 3.0 min.", "r²SCAN single point, 5 runs: from 9 s (8 atoms, 1,008 k-points) to 34 s (16 atoms, 189 k-points, spin-polarised, light settings) on 16 vCPUs (Intel Xeon), summing to 1.8 min.", "r²SCAN relaxation, 2 runs (8 atoms): 11 s (384 k-points, 5 steps) and 30 s (1,008 k-points, 4 steps) on 16 vCPUs (Intel Xeon).", "r²SCAN single point with band energies (8 atoms, 432 k-points, bands at 690 k-points): 27 s on 16 vCPUs (Intel Xeon).", "r²SCAN single point with density of states (8 atoms, 250 k-points, 2,000-point k-mesh for the density of states): 12 s on 16 vCPUs (Intel Xeon).", "r²SCAN+SOC single point with density of states (8 atoms, 250 k-points, 2,000-point k-mesh for the density of states): 38 s on 16 vCPUs (Intel Xeon).", "Together these used 74 vCPU-minutes."]}}